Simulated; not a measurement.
{"series": "Ions by the loss of F from MF4(OH), in the gas", "what_changes": "the central atom, M", "about": "These values are gathered from the members' own records, and the series may have further members that aren't given here. A pair of members is compared in the methods that have both. The methods disagree on it if two put it in opposite orders, each by more than any stated margin, and it's otherwise too close to tell if one is within that margin. Signs are counted likewise. A percentage is null where the mean size is within the margin. Agreement between methods doesn't show that they're right.", "quantities": [{"quantity": "the threshold at 0 K of dissociative attachment, with the electron on what is lost, in eV", "methods_and_checks": ["A threshold is the least energy that an electron has to bring for the parts at rest, with no barrier or resonance calculated, and a negative one means that the step gives out energy. Single points in PySCF, in a triple-zeta basis with diffuse functions (quadruple zeta for CCSD(T)), on ωB97X-D3(BJ) structures, with a shared spin–orbit shift and, unless the value is vertical, zero-point energy. A member may never have been made. Each ion has the lowest form that any start reached. Other isomers weren't searched for, and may lie lower. Thresholds of attachment aren't checked against measurements."], "members": [{"member": "e⁻ + TaF4(OH) → TaF3(OH) + F⁻", "ωB97M-V": 2.66, "PBE0-D3(BJ)": 2.68, "r²SCAN-D4": 2.83, "B2GP-PLYP-D3(BJ)": 2.69, "CCSD(T)": 2.7}, {"member": "e⁻ + MoF4(OH) → MoF3(OH) + F⁻", "ωB97M-V": 0.91, "PBE0-D3(BJ)": 1.0, "r²SCAN-D4": 1.35, "B2GP-PLYP-D3(BJ)": 0.98, "CCSD(T)": 0.99}, {"member": "e⁻ + WF4(OH) → WF3(OH) + F⁻", "ωB97M-V": 1.44, "PBE0-D3(BJ)": 1.65, "r²SCAN-D4": 1.79, "B2GP-PLYP-D3(BJ)": 1.47, "CCSD(T)": 1.41}], "agreement": {"margin": 0.05, "all methods": {"on_each_member's_sign": {"agree": 3, "disagree": 0}, "on_each_pair's_order": {"agree": 3, "disagree": 0}}, "PBE0-D3(BJ) against ωB97M-V": {"on_each_member's_sign": {"agree": 3, "disagree": 0}, "on_each_pair's_order": {"agree": 3, "disagree": 0}, "mean_difference": 0.107, "mean_absolute_difference_as_percent_of_the_mean_size": 6.4, "mean_absolute_difference_in_changes_between_members_as_percent_of_their_mean_size": 10.9}, "r²SCAN-D4 against ωB97M-V": {"on_each_member's_sign": {"agree": 3, "disagree": 0}, "on_each_pair's_order": {"agree": 3, "disagree": 0}, "mean_difference": 0.32, "mean_absolute_difference_as_percent_of_the_mean_size": 19.2, "mean_absolute_difference_in_changes_between_members_as_percent_of_their_mean_size": 15.4}, "B2GP-PLYP-D3(BJ) against ωB97M-V": {"on_each_member's_sign": {"agree": 3, "disagree": 0}, "on_each_pair's_order": {"agree": 3, "disagree": 0}, "mean_difference": 0.0433, "mean_absolute_difference_as_percent_of_the_mean_size": 2.6, "mean_absolute_difference_in_changes_between_members_as_percent_of_their_mean_size": 2.3}, "CCSD(T) against ωB97M-V": {"on_each_member's_sign": {"agree": 3, "disagree": 0}, "on_each_pair's_order": {"agree": 3, "disagree": 0}, "mean_difference": 0.03, "mean_absolute_difference_as_percent_of_the_mean_size": 3.0, "mean_absolute_difference_in_changes_between_members_as_percent_of_their_mean_size": 6.3}}}, {"quantity": "the threshold at 0 K of dissociative ionisation, in eV", "methods_and_checks": ["A threshold is the least energy that an electron has to bring for the parts at rest, with no barrier or resonance calculated, and a negative one means that the step gives out energy. Single points in PySCF, in a triple-zeta basis with diffuse functions (quadruple zeta for CCSD(T)), on ωB97X-D3(BJ) structures, with a shared spin–orbit shift and, unless the value is vertical, zero-point energy. A member may never have been made. Each ion has the lowest form that any start reached. Other isomers weren't searched for, and may lie lower. The check that follows covers only the members that are marked as within it. On 16 measured thresholds of dissociative ionisation (of halomethanes, three hydrides and three carbonyls), ωB97M-V is off by a mean of 0.25 eV (2.1%), which passes the limit of 3% that was set beforehand, as do its trends."], "members": [{"member": "e⁻ + TaF4(OH) → TaF3(OH)⁺ + F + 2 e⁻", "ωB97M-V": 13.0, "PBE0-D3(BJ)": 12.86, "r²SCAN-D4": 13.04, "B2GP-PLYP-D3(BJ)": 12.98, "CCSD(T)": 13.02}, {"member": "e⁻ + WF4(OH) → WF3(OH)⁺ + F + 2 e⁻", "ωB97M-V": 13.14, "PBE0-D3(BJ)": 12.99, "r²SCAN-D4": 13.09, "B2GP-PLYP-D3(BJ)": 13.08, "CCSD(T)": 13.16}], "agreement": {"margin": 0.05, "all methods": {"on_each_member's_sign": {"agree": 2, "disagree": 0}, "on_each_pair's_order": {"agree": 0, "disagree": 0, "too_close_to_tell": 1}}, "PBE0-D3(BJ) against ωB97M-V": {"on_each_member's_sign": {"agree": 2, "disagree": 0}, "on_each_pair's_order": {"agree": 1, "disagree": 0}, "mean_difference": -0.145, "mean_absolute_difference_as_percent_of_the_mean_size": 1.1, "mean_absolute_difference_in_changes_between_members_as_percent_of_their_mean_size": 7.1}, "r²SCAN-D4 against ωB97M-V": {"on_each_member's_sign": {"agree": 2, "disagree": 0}, "on_each_pair's_order": {"agree": 0, "disagree": 0, "too_close_to_tell": 1}, "mean_difference": -0.005, "mean_absolute_difference_as_percent_of_the_mean_size": 0.3, "mean_absolute_difference_in_changes_between_members_as_percent_of_their_mean_size": 64.3}, "B2GP-PLYP-D3(BJ) against ωB97M-V": {"on_each_member's_sign": {"agree": 2, "disagree": 0}, "on_each_pair's_order": {"agree": 1, "disagree": 0}, "mean_difference": -0.04, "mean_absolute_difference_as_percent_of_the_mean_size": 0.3, "mean_absolute_difference_in_changes_between_members_as_percent_of_their_mean_size": 28.6}, "CCSD(T) against ωB97M-V": {"on_each_member's_sign": {"agree": 2, "disagree": 0}, "on_each_pair's_order": {"agree": 1, "disagree": 0}, "mean_difference": 0.02, "mean_absolute_difference_as_percent_of_the_mean_size": 0.2, "mean_absolute_difference_in_changes_between_members_as_percent_of_their_mean_size": 0.0}}}, {"quantity": "the threshold at 0 K of dissociative attachment, with the electron on what remains, in eV", "methods_and_checks": ["A threshold is the least energy that an electron has to bring for the parts at rest, with no barrier or resonance calculated, and a negative one means that the step gives out energy. Single points in PySCF, in a triple-zeta basis with diffuse functions (quadruple zeta for CCSD(T)), on ωB97X-D3(BJ) structures, with a shared spin–orbit shift and, unless the value is vertical, zero-point energy. A member may never have been made. Each ion has the lowest form that any start reached. Other isomers weren't searched for, and may lie lower. Thresholds of attachment aren't checked against measurements."], "members": [{"member": "e⁻ + TaF4(OH) → TaF3(OH)⁻ + F", "ωB97M-V": 4.44, "PBE0-D3(BJ)": 4.56, "r²SCAN-D4": 4.84, "B2GP-PLYP-D3(BJ)": 4.52, "CCSD(T)": 4.38}, {"member": "e⁻ + WF4(OH) → WF3(OH)⁻ + F", "ωB97M-V": 3.23, "PBE0-D3(BJ)": 3.4, "r²SCAN-D4": 3.7, "B2GP-PLYP-D3(BJ)": 3.32, "CCSD(T)": 3.16}], "agreement": {"margin": 0.05, "all methods": {"on_each_member's_sign": {"agree": 2, "disagree": 0}, "on_each_pair's_order": {"agree": 1, "disagree": 0}}, "PBE0-D3(BJ) against ωB97M-V": {"on_each_member's_sign": {"agree": 2, "disagree": 0}, "on_each_pair's_order": {"agree": 1, "disagree": 0}, "mean_difference": 0.145, "mean_absolute_difference_as_percent_of_the_mean_size": 3.8, "mean_absolute_difference_in_changes_between_members_as_percent_of_their_mean_size": 4.1}, "r²SCAN-D4 against ωB97M-V": {"on_each_member's_sign": {"agree": 2, "disagree": 0}, "on_each_pair's_order": {"agree": 1, "disagree": 0}, "mean_difference": 0.435, "mean_absolute_difference_as_percent_of_the_mean_size": 11.3, "mean_absolute_difference_in_changes_between_members_as_percent_of_their_mean_size": 5.8}, "B2GP-PLYP-D3(BJ) against ωB97M-V": {"on_each_member's_sign": {"agree": 2, "disagree": 0}, "on_each_pair's_order": {"agree": 1, "disagree": 0}, "mean_difference": 0.085, "mean_absolute_difference_as_percent_of_the_mean_size": 2.2, "mean_absolute_difference_in_changes_between_members_as_percent_of_their_mean_size": 0.8}, "CCSD(T) against ωB97M-V": {"on_each_member's_sign": {"agree": 2, "disagree": 0}, "on_each_pair's_order": {"agree": 1, "disagree": 0}, "mean_difference": -0.065, "mean_absolute_difference_as_percent_of_the_mean_size": 1.7, "mean_absolute_difference_in_changes_between_members_as_percent_of_their_mean_size": 0.8}}}]}